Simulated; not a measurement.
{"material": "amorphous In₆₀Ge₂₆Sn₁₄ oxide", "family": "amorphous oxide semiconductors", "design": {"base": "In", "second": "Ge", "second_percent": 26, "third": "Sn", "third_percent": 14, "fourth": null, "fourth_percent": 0}, "nominal_atomic_percent": {"Ge": 9.63, "In": 22.22, "O": 62.96, "Sn": 5.19}, "method": "One cell of this glass, which learned potentials quenched from the melt and DFT then relaxed. One cell's values scatter about the glass's. Springs kept the hot anions from pairing. So fast a quench leaves more disorder than a real glass has, and the composition may really crystallise or unmix. VASP then calculated the cells in r²SCAN+rVV10 at one k-point, without spin. A cell counts as relaxed if no force is over 0.15 eV/Å. A learned potential proposes how the ions follow a strain or a field, and directions in which it slides are pinned. That can leave one cell's modulus a fifth too high. The moduli are Voigt's averages, an upper bound. Neighbours are counted within 1.32 times the cation's usual distance to its three nearest anions, and their means are over the cations. The mean bond length averages each kind of bond's median. The formation energy is from the elements' crystals and molecules, whose runs had their own cutoff and k-meshes, with no correction. The electrons' responses are plain r²SCAN's. ε∞ is from our DFT code, by perturbation theory on a 3×3×3 mesh, with the cells as VASP had relaxed them. The ions' part of κ is VASP's, with Born charges from a finite field at one k-point. The spectrum is VASP's, of independent electrons on a 3×3×3 mesh, with the empty bands raised by HSE06's shift. Tauc's line is fitted where α is 30,000 to 200,000 per cm, and no gap is given where it ends well below the cells' lowest transitions. The index is at 633 nm, from our DFT code's ε∞, with that spectrum's dispersion.", "check_against_measurements": {"summary": "Against measurements on dense films and bulk glasses of oxides and oxynitrides, this method's mean error, and its root-mean-square error in a change, were: density 1% low and 5% (45 cases); Young's modulus 18% low and 21% (29 cases); index 1% high and 3% (34 cases); dielectric constant κ 3% low and 37% (76 cases); Tauc gap 13% low and 23% (31 cases, and 1 with no value). Over amorphous materials of all sorts, they were 1% high and 2% for 50 bond lengths, and 1% high and 13% for 53 coordination numbers. No formation energy or thermal conductivity was compared. Those cases had ε∞ from VASP's finite field at one k-point, so the index and κ with our DFT code's ε∞ haven't been compared with measurements.", "properties": {"density": {"bar": "met", "least_change_taken_as_resolved": "12%"}, "Young's modulus": {"bar": "missed, with an error in a change of 21% (23% among films), against a bar of 11% and 64% for predicting no change", "least_change_taken_as_resolved": "26%"}, "refractive index": {"bar": "missed, with an error in a change of 4.1% among films, against a bar of 3.5% and 19% for predicting no change", "least_change_taken_as_resolved": "7%"}, "dielectric constant κ": {"bar": "missed, with an error in a change of 37% (45% among films), against a bar of 15% and 90% for predicting no change", "least_change_taken_as_resolved": "57%"}, "mean bond length": {"bar": "missed, with an error in a change of 2.7% among films, against a bar of 2% and 22% for predicting no change", "least_change_taken_as_resolved": "4%"}, "mean coordination number": {"bar": "missed, with an error in a change of 13% (15% among films), against a bar of 10% and 69% for predicting no change", "least_change_taken_as_resolved": "17%"}}}, "atoms_in_the_cell": {"Ge": 9, "In": 22, "O": 63, "Sn": 6}, "density_g_per_cm3": 6.184, "youngs_modulus_gpa": 105.41, "mean_coordination": 5.541, "mean_bond_length_angstrom": 2.073, "formation_energy_ev_per_atom": -1.797, "static_dielectric_constant": 13.19, "refractive_index": 2.04, "bulk_modulus_gpa": 98.279, "shear_modulus_gpa": 39.89, "electronic_dielectric_constant": 3.984, "hse06_gap_between_levels_at_gamma_ev": 2.505, "failures": [], "structure_from_the_learned_potential": {"cubic_cell_side_angstrom": 10.971, "positions_angstrom": {"Ge": [[5.447, 10.431, 0.269], [8.639, 0.234, 9.033], [10.252, 7.603, 2.3], [3.498, 0.879, 9.095], [8.234, 1.651, 5.41], [6.283, 5.53, 2.561], [0.105, 2.125, 4.42], [6.571, 4.968, 10.492], [1.117, 9.057, 4.519]], "In": [[3.645, 4.018, 10.332], [3.436, 6.453, 3.887], [6.522, 8.627, 8.519], [5.246, 5.659, 7.755], [5.815, 0.263, 6.661], [0.331, 10.729, 10.111], [3.39, 0.341, 4.017], [9.157, 8.377, 10.462], [0.917, 0.008, 6.941], [8.958, 9.84, 4.404], [5.029, 7.405, 0.433], [10.413, 8.137, 7.414], [8.341, 3.459, 7.898], [3.253, 3.326, 3.128], [5.976, 8.989, 3.641], [0.329, 5.556, 4.962], [1.435, 5.491, 1.319], [3.48, 8.472, 6.545], [2.971, 3.057, 6.529], [9.145, 4.36, 2.587], [7.549, 1.15, 2.201], [5.949, 3.611, 5.171]], "O": [[10.605, 9.005, 3.318], [4.57, 9.532, 1.594], [7.396, 4.918, 1.341], [10.163, 10.794, 8.184], [9.151, 10.495, 10.589], [0.37, 6.517, 8.379], [4.103, 1.395, 7.535], [3.659, 1.395, 2.23], [4.503, 7.855, 4.806], [5.485, 4.122, 9.244], [1.992, 5.017, 3.505], [8.881, 2.544, 1.493], [0.31, 1.766, 10.953], [10.147, 6.167, 3.262], [0.795, 7.53, 1.404], [8.131, 4.402, 9.881], [7.347, 2.387, 3.979], [3.246, 6.971, 1.854], [2.229, 9.591, 3.197], [2.608, 3.529, 8.533], [6.376, 9.005, 10.67], [4.411, 4.622, 6.164], [6.257, 6.606, 9.766], [1.597, 7.399, 4.904], [8.566, 1.933, 9.414], [6.76, 2.167, 6.531], [10.512, 4.611, 0.921], [1.16, 1.771, 5.814], [1.318, 1.853, 3.133], [7.864, 10.935, 5.781], [7.247, 4.778, 6.663], [3.368, 1.924, 10.502], [9.392, 2.523, 6.371], [7.423, 5.265, 3.977], [4.397, 10.573, 9.848], [5.973, 7.225, 2.344], [9.701, 1.017, 4.224], [3.21, 8.241, 10.549], [5.069, 5.162, 0.62], [1.837, 0.422, 8.752], [9.735, 6.578, 6.083], [2.302, 10.146, 5.52], [4.929, 4.704, 3.394], [10.435, 3.733, 4.148], [8.636, 8.18, 8.515], [5.209, 10.659, 4.668], [10.737, 9.53, 5.722], [1.347, 4.535, 6.421], [4.952, 9.535, 7.457], [6.371, 7.221, 6.942], [3.95, 2.331, 4.817], [2.024, 5.577, 10.17], [7.716, 8.151, 4.607], [3.484, 6.878, 7.988], [10.387, 3.678, 8.871], [8.85, 7.678, 1.324], [2.486, 3.658, 1.174], [1.715, 10.583, 0.715], [7.114, 10.71, 8.432], [1.565, 8.807, 7.629], [6.257, 0.915, 0.646], [7.595, 10.195, 2.839], [0.266, 8.624, 9.957]], "Sn": [[2.508, 8.849, 1.374], [1.012, 4.67, 8.392], [1.93, 7.532, 9.212], [1.995, 1.597, 1.091], [9.736, 3.125, 10.718], [7.775, 6.499, 5.694]]}}, "structure_relaxed_by_dft": {"cubic_cell_side_angstrom": 10.957, "positions_angstrom": {"Ge": [[5.456, 10.426, 0.276], [8.613, 0.236, 9.034], [10.237, 7.603, 2.297], [3.499, 0.87, 9.087], [8.218, 1.641, 5.402], [6.254, 5.509, 2.52], [0.091, 2.126, 4.418], [6.587, 4.964, 10.481], [1.112, 9.058, 4.52]], "In": [[3.65, 4.006, 10.333], [3.436, 6.435, 3.887], [6.496, 8.613, 8.504], [5.235, 5.646, 7.753], [5.808, 0.257, 6.652], [0.322, 10.714, 10.107], [3.404, 0.331, 4.016], [9.109, 8.371, 10.456], [0.908, 0.017, 6.941], [8.941, 9.818, 4.407], [5.016, 7.405, 0.427], [10.389, 8.126, 7.409], [8.342, 3.452, 7.879], [3.239, 3.317, 3.126], [5.966, 8.974, 3.621], [0.335, 5.554, 4.965], [1.435, 5.492, 1.319], [3.465, 8.454, 6.531], [2.973, 3.054, 6.522], [9.137, 4.369, 2.583], [7.582, 1.141, 2.192], [5.942, 3.602, 5.153]], "O": [[10.593, 9.011, 3.31], [4.565, 9.522, 1.597], [7.406, 4.919, 1.312], [10.141, 10.786, 8.181], [9.129, 10.487, 10.601], [0.365, 6.505, 8.361], [4.102, 1.392, 7.525], [3.65, 1.388, 2.232], [4.496, 7.85, 4.792], [5.489, 4.107, 9.252], [1.983, 5.006, 3.512], [8.872, 2.559, 1.481], [0.304, 1.768, 10.94], [10.153, 6.163, 3.259], [0.794, 7.533, 1.396], [8.149, 4.424, 9.841], [7.335, 2.378, 3.966], [3.238, 6.955, 1.856], [2.228, 9.58, 3.196], [2.621, 3.517, 8.53], [6.393, 8.994, 10.666], [4.404, 4.625, 6.149], [6.243, 6.599, 9.75], [1.596, 7.398, 4.91], [8.544, 1.939, 9.409], [6.755, 2.166, 6.528], [10.502, 4.621, 0.91], [1.164, 1.77, 5.803], [1.293, 1.867, 3.116], [7.852, 10.907, 5.79], [7.246, 4.758, 6.634], [3.368, 1.912, 10.501], [9.398, 2.497, 6.362], [7.411, 5.261, 3.941], [4.411, 10.548, 9.831], [5.961, 7.217, 2.332], [9.678, 1.006, 4.201], [3.202, 8.237, 10.535], [5.08, 5.158, 0.649], [1.835, 0.413, 8.749], [9.719, 6.571, 6.071], [2.297, 10.148, 5.519], [4.918, 4.683, 3.385], [10.406, 3.74, 4.156], [8.611, 8.18, 8.502], [5.217, 10.635, 4.663], [10.713, 9.523, 5.724], [1.358, 4.53, 6.419], [4.931, 9.519, 7.444], [6.369, 7.2, 6.934], [3.955, 2.323, 4.814], [2.033, 5.579, 10.159], [7.701, 8.131, 4.593], [3.475, 6.865, 7.984], [10.397, 3.659, 8.846], [8.822, 7.66, 1.332], [2.479, 3.659, 1.168], [1.716, 10.569, 0.714], [7.086, 10.696, 8.431], [1.561, 8.802, 7.622], [6.258, 0.934, 0.655], [7.59, 10.176, 2.83], [0.243, 8.607, 9.946]], "Sn": [[2.501, 8.838, 1.377], [1.031, 4.668, 8.392], [1.918, 7.529, 9.2], [1.983, 1.595, 1.096], [9.73, 3.136, 10.695], [7.764, 6.479, 5.674]]}}, "run_times": ["r²SCAN response to a field in our DFT code, 4 runs (97 to 100 atoms): 25 to 31 s each on one H100."]}